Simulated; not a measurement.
{"formula": "Li4CuH5", "space_group": "R-3m", "property": "orbital make-up of the electronic states", "method": {"name": "r²SCAN, with Löwdin's projections of the states", "program": "our DFT code", "known_error": "In our tests on 61 crystals, our DFT code and VASP agreed within 0.05 eV on a centre and 1 point on a share nine times in ten, but another choice of orbitals often changes a share by 10 to 60% of itself, and typically moves a centre by 0.1 eV, or by 0.3 for an early metal's d and 0.7 for a metal's p."}, "notes": ["Our DFT code projects the states on free atoms' orbitals, made orthogonal by Löwdin's method, and our own script averages over energy, so counts and shares are approximate.", "A shell's centre is the mean energy of the middle 80% of its filled states, over all its element's atoms, and its marks are the means around their 10% and 90% points. Its count includes its share of the bonds, so a formally empty shell has one too.", "Energies are from the valence-band top, and states are counted down to −12 eV. A shell may have gaps between its marks, so its centre is a mean and needn't be a level. Weight in a distant band can pull a mark far out, and the centre too.", "The shares of the highest filled and the lowest empty state are means over any states that are degenerate with them. Those within 0.3 eV can differ, since a flatter band nearby can outweigh that state.", "The remaining notes are on the crystal's structure and ground state.", "The gap in r²SCAN is typically 20 to 30% too narrow, by our tests."], "caution": "Some of these results are doubtful; see the notes after them.", "values": {"filled_shells": {"Cu 3d": {"electrons_per_atom": 9.8, "centre_eV": -2.57, "lower_mark_eV": -4.3, "upper_mark_eV": -1.3}, "H 1s": {"electrons_per_atom": 1.5, "centre_eV": -4.48, "lower_mark_eV": -6.8, "upper_mark_eV": -1.8}}, "shares_within_0.3_eV_of_the_valence_band_top_percent": {"Cu 3d": 46, "H 1s": 39, "the rest": 16}, "shares_within_0.3_eV_of_the_conduction_band_bottom_percent": {"H 1s": 2, "Cu 3d": 1, "the rest": 97}, "shares_of_the_highest_filled_state_percent": {"Cu 3d": 45, "H 1s": 34, "the rest": 21}, "shares_of_the_lowest_empty_state_percent": {"H 1s": 1, "the rest": 99}}, "structure": {"cell": {"a": 2.789, "c": 34.445}, "sites": [["Li", "6c", 0, 0, 0.2003], ["Li", "6c", 0, 0, 0.3991], ["Cu", "3a", 0, 0, 0], ["H", "3b", 0, 0, 0.5], ["H", "6c", 0, 0, 0.0993], ["H", "6c", 0, 0, 0.3034]], "relaxed_in": "r²SCAN", "starting_structure": "a calculated one from the Alexandria database"}, "ground_state": {"method": "r²SCAN", "program": "our DFT code", "energy_above_hull_meV_per_atom": 62, "magnetic_order": "none"}, "notes_on_the_results": {"notes": ["The rest of the states lies in shells that aren't named, such as most elements' outer s, or in no orbital, as between the atoms. At the conduction-band bottom it is so large that the named shells are a poor description. Most metals' empty p shells aren't projected on, so their neighbours' counts and shares take in part of that weight."]}, "run_times": {"this_property": ["Our DFT code, r²SCAN single point with density of states (10 atoms, 10×10×10 k-mesh, 23×23×23 k-mesh for the density of states): 12 s on 16 vCPUs (Intel Xeon)."]}}